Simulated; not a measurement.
{"formula": "Ba2Mg2Sb2O", "space_group": "P6_3/mmc", "property": "spin–orbit splittings at the band edges", "method": {"name": "r²SCAN with spin–orbit coupling", "program": "dft", "known_error": "In our tests on 11 semiconductors with no atom heavier than tellurium, r²SCAN's split-off energies were typically 5% under the measured ones (in Carrier and Wei, arXiv:cond-mat/0403409), while its gaps are usually too narrow, and its spin splittings have had only one test against measurement (Sakano et al., arXiv:1205.3005)."}, "notes": ["The bands, and so the gap, were made self-consistent with spin–orbit coupling, with no atom moved.", "The crystal has an inversion, which with time reversal keeps every level twofold, so no band's spins are split.", "The remaining notes are on the crystal's structure and ground state.", "Without spin–orbit coupling, a narrow gap in r²SCAN+rVV10 of a compound of Sb, Te, Hg or Tl can be too wide as well as too narrow.", "With spin–orbit coupling a gap in r²SCAN+rVV10 is usually too narrow, so it needn't be nearer the real one than the gap without."], "values": {"r²SCAN_gap_without_the_coupling_eV": 1.21, "r²SCAN_gap_with_the_coupling_eV": 1.02, "valence_top_at": "Γ", "conduction_bottom_at": "M", "valence_spin_splitting_meV": 0, "valence_spin_splitting_coefficient_α_eV_Å": 0, "conduction_spin_splitting_meV": 0, "conduction_spin_splitting_coefficient_α_eV_Å": 0}, "structure": {"cell": {"a": 4.773, "c": 20.07}, "sites": [["Ba", "2a", 0, 0, 0], ["Ba", "2b", 0, 0, 0.25], ["Mg", "4f", "1/3", "2/3", 0.1523], ["Sb", "4f", "1/3", "2/3", 0.6116], ["O", "2c", "1/3", "2/3", 0.25]], "relaxed_in": "r²SCAN+rVV10", "starting_structure": "a calculated one from the Open Quantum Materials Database"}, "ground_state": {"method": "r²SCAN+rVV10", "program": "dft", "energy_above_hull_meV_per_atom": 78, "magnetic_order": "none"}, "notes_on_the_results": {"notes": ["Without the coupling, neither edge is a threefold level that lies clear of the other bands, so no split-off energy is given."]}, "run_times": {"this_property": ["r²SCAN single point, 2 runs (14 atoms): 10 s (50 k-points) and 16 s (128 k-points) on 4 vCPUs (AMD EPYC).", "r²SCAN single point with band energies, 2 runs (14 atoms, 50 k-points): 16 s (bands at 19 k-points) and 19 s (bands at 30 k-points) on 4 vCPUs (AMD EPYC).", "r²SCAN+SOC single point with band energies (14 atoms, 50 k-points, with a search for the band edges over many further k-points): 12 s on 16 vCPUs (AMD EPYC).", "Together these used 7.3 vCPU-minutes."]}}